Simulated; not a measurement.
{"formula": "CaRu3B2", "space_group": "P6/mmm", "property": "a calculation that gave no result", "of": {"calculation": "magnetocrystalline anisotropy", "settings": {"functional": "r2SCAN", "self-consistent": false}}, "method": {"name": "magnetocrystalline anisotropy, for the crystal as relaxed in r²SCAN", "program": "dft"}, "caution": "The crystal's structure or ground state is in some doubt; see the notes after the results.", "structure": {"cell": {"a": 5.583, "c": 2.929}, "sites": [["Ca", "1a", 0, 0, 0], ["Ru", "3g", 0.5, 0, 0.5], ["B", "2c", "1/3", "2/3", 0]], "relaxed_in": "r²SCAN", "starting_structure": "a calculated one, made by putting other elements into a structure from the Materials Project or the Crystallography Open Database and relaxing it with the learned potential PET-OMat"}, "ground_state": {"method": "r²SCAN", "program": "dft", "energy_above_hull_meV_per_atom": 59, "magnetic_order": "ferromagnetic", "kind_of_order_is_decided_in_this_method": false}, "notes_on_the_results": {"notes": ["The anisotropy is not settled, since the spins' response to spin–orbit coupling could not be solved.", "The remaining notes are on the crystal's structure and ground state.", "The magnetic order is undecided, since the lowest states are too close to rank with confidence. DFT often gives a metal weak moments that the real one lacks, so this one's may not be real.", "The ground state leaves out spin–orbit coupling, which is strong on Ru, and can change or remove the moments, and with them the order and any gap."]}, "run_times": {"this_calculation": ["r²SCAN single point with force-theorem magnetic anisotropy, stopped by an error (6 atoms, 637 k-points, spin-polarised): 12 s on 16 vCPUs (AMD EPYC)."]}}